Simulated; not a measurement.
{"formula": "Y3BS2", "space_group": "Fddd", "property": "relaxed structure and formation energy", "method": {"name": "r²SCAN", "program": "dft", "known_error": "On compounds other than oxides and halides in our tests, it missed measured formation enthalpies by 0.06 eV per atom and volumes by 1.6% on average. Its competing phases and elements may have used any of our builds. Put on one zero, their energies agreed within 0.13 meV per atom in nine of ten, but about one magnetic run in fifty ended in another state."}, "notes": ["A learned potential took the relaxation's first steps, and DFT finished it. No distortion of lower symmetry was looked for, except any that an order of spins or orbitals brings, so the crystal may be unstable against one.", "The hull is built from a list of measured and predicted phases of these elements, in the same method. Most of those were relaxed by a learned potential and then loosely by DFT, which in a few left the potential's cell as it was.", "In our tests the cohesive energies of 22 transition metals missed by 0.4 eV per atom on average, and a compound carries its elements' errors in proportion.", "A label such as Y1 counts that element's sites, in the structure's order.", "Our list of phases has no other structure of this formula, so none was compared."], "caution": "Some of these results are doubtful; see the notes after them.", "values": {"formation_energy_eV_per_atom": -1.711, "energy_above_hull_meV_per_atom": 23, "cohesive_energy_eV_per_atom": 5.79, "band_gap_eV": 0.0, "states_at_fermi_level_per_eV_per_atom": 0.19, "unenhanced_sommerfeld_coefficient_mJ_per_K2_per_mol_of_atoms": 0.45, "density_g_per_cm3": 4.53, "volume_Å3_per_atom": 20.87, "magnetic_order": "none", "dimensions_of_bonding": 3, "is_polar": false, "nearest_neighbours_Å": {"Y–B": 2.62, "Y–S": 2.76}, "neighbours": {"Y1": "2 B at 2.63 Å, 4 S (2 at 2.76 and 2 at 2.85 Å) and 1 Y at 3.54 Å [YB₂S₄ octahedron, angles 82 to 95°]", "Y2": "2 B at 2.62 and 2.63 Å, 4 S at 2.79 to 2.89 Å and 1 Y at 3.52 Å [YB₂S₄ octahedron, angles 84 to 96°]", "B": "6 Y (2 at 2.62 and 4 at 2.63 Å)", "S1": "6 Y (2 at 2.76, 2 at 2.82 and 2 at 2.84 Å)", "S2": "6 Y (2 at 2.79, 2 at 2.85 and 2 at 2.89 Å)"}, "lowest_mixture_of_other_formulas": [{"formula": "Y6BS5", "space_group": "C2/m", "share_of_atoms": 0.8, "formation_energy_eV_per_atom": -2.049, "structure_is_from": "Alexandria"}, {"formula": "YB2", "space_group": "P6/mmm", "share_of_atoms": 0.15, "formation_energy_eV_per_atom": -0.629, "structure_is_from": "the Materials Project"}, {"formula": "Y", "share_of_atoms": 0.05}], "energy_above_that_mixture_meV_per_atom": 23}, "structure": {"origin_choice": 2, "cell": {"a": 7.834, "b": 11.02, "c": 23.212}, "sites": [["Y", "16e", 0.351, 0.125, 0.125], ["Y", "32h", 0.1142, 0.3633, 0.2128], ["B", "16g", 0.125, 0.125, 0.0413], ["S", "16g", 0.125, 0.125, 0.3778], ["S", "16g", 0.125, 0.125, 0.5445]], "relaxed_in": "r²SCAN", "before_relaxation": {"source": "a calculated one from the Alexandria database", "space_group": "Fddd", "origin_choice": 2, "cell": {"a": 7.841, "b": 11.021, "c": 23.204}, "sites": [["Y", "16e", 0.3513, 0.125, 0.125], ["Y", "32h", 0.1146, 0.3637, 0.2127], ["B", "16g", 0.125, 0.125, 0.0413], ["S", "16g", 0.125, 0.125, 0.3778], ["S", "16g", 0.125, 0.125, 0.5445]]}}, "notes_on_the_results": {"notes": ["The states at the Fermi level are averaged over about 0.1 eV. Its bands overlap so little that this average may be what gives it most of them, so they and the Sommerfeld coefficient are only rough.", "Through its 4 S, each Y shares edges with 5 Y, and corners with 10 Y (Y–S–Y 84 to 177°). That count leaves out B.", "The formation energy is relative to hcp Y (ferromagnetic in r²SCAN, unlike the real metal; the moments lower that metal by about 40 meV per Y atom), α-rhombohedral B and orthorhombic S₈.", "The relaxed crystal is itself among the listed phases, one from Alexandria.", "No lower state came from starting with parallel spins.", "It has no gap, as the valence and conduction bands overlap, by at least 0.14 eV.", "Its bands, in r²SCAN, touch or overlap only slightly, and that functional can close a real gap."]}, "run_times": {"relaxation_and_ground_state": ["The learned potential PET-MAD, first guess at the structure, which DFT may not use (24 atoms): 15 s on 4 vCPUs (AMD EPYC).", "r²SCAN single point, 3 runs (24 atoms): from 19 s (25 k-points, spin-polarised) to 29 s (96 k-points, light settings) on 4 vCPUs, summing to 73 s.", "r²SCAN single point (24 atoms, 96 k-points, spin-polarised, light settings): 3 s on one H100 GPU.", "r²SCAN single point (24 atoms, 189 k-points): 35 s on 16 vCPUs (Intel Xeon).", "r²SCAN relaxation (24 atoms, 96 k-points, 5 steps): 11 s on 16 vCPUs (AMD EPYC).", "r²SCAN single point with band energies (24 atoms, 96 k-points, bands at 77 k-points): 3 s on one H100 GPU.", "r²SCAN single point with band energies (24 atoms, 96 k-points, bands at 45 k-points): 40 s on 16 vCPUs (Intel Xeon).", "r²SCAN single point with band energies (24 atoms, 96 k-points, bands at 40 k-points): 48 s on 4 vCPUs (Intel Xeon 6975P-C).", "Together these used 32 vCPU-minutes and 7 s of an H100."]}}